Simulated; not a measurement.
{"title": "SiHCl(g) → SiHCl*, at a bare Si atom on otherwise H-covered 4H-SiC(0001)", "sort": "addition to dangling bonds", "process": "epitaxy on 4H-SiC from the vapour, or its doping, pretreatment or contamination", "equation": "SiHCl(g) → SiHCl*", "surface": "H-covered 4H-SiC(0001): the face that ends in Si. Each dangling bond bears H, except at the reacting site. The site is two neighbouring top atoms (Si and Si), of which the first bears nothing and the second H. The step takes place at the first of those two atoms. What it costs to uncover a site isn't counted. In the equation, * marks a group on the surface.", "molecules": ["chlorosilylene"], "series": [{"series": "addition to dangling bonds, as the reaction changes (crystal: 4H-SiC; face: (0001); cover of the other sites: H; other atom's group: H; at a bare Si atom)", "what_changes": "the reaction", "here": "SiHCl(g) → SiHCl*"}, {"series": "addition to dangling bonds, as the face changes (reaction: SiHCl(g) → SiHCl*; crystal: 4H-SiC; cover of the other sites: H; other atom's group: H)", "what_changes": "the face", "here": "(0001), at a bare Si atom"}], "method": {"slab": "The slab has 8 atomic layers, and was built at the bulk's r²SCAN+rVV10 lattice constants. Its lowest two layers are held, as is the underside's ending of H. The top's reconstruction and cover were chosen, and weren't tested against others. For this record DFT relaxed all but the 36 held atoms of the slab's 119 (Si₄₈C₄₈H₂₃), in a periodic cell of 10.65 by 10.65 Å at 120° (0.98 nm²) that is 27.5 Å high.", "dft": "Plane-wave PAW DFT in our DFT code, with a cutoff of 510 eV (around which the plane waves fade out), a 2×2 mesh of k-points shifted from Γ by 0.5 and 0.5 of a step, Gaussian smearing of 0.02 eV and a dipole correction. Each gas is one molecule in a box, at the same cutoff. Structures were converged on r²SCAN+rVV10's own forces, to 0.03 eV/Å unless a doubt says otherwise, by our optimiser, in which a learned potential only chooses the next point. Each energy is then a single point with a search for lower electronic states, magnetic ones included. The values in HSE06-D3(BJ), rev-vdW-DF2, RPBE and ωB97M-V are such single points on r²SCAN+rVV10's structures, and not those methods' own minima or saddles. RPBE has no dispersion term, so can put a state that dispersion binds, as it does a large adsorbed molecule, far too high.", "search": "Paths were searched with the potential PET-MAD (PET-MAD-S 1.6, learned from r²SCAN without spin), with D3(BJ) added. From 1 choice of reacting atoms it relaxed 112 poses with the bonds half made, tried to climb from 19 of them to saddles, and drove the bonds from 10 other starts, and found 15 paths, repeats included. One of the lowest paths was then tried in DFT. A lower path, or another reaction altogether, may exist. Any barrier between the gas and the path's start wasn't searched for in DFT.", "clusters": "A value “on a cluster” is the slab's in ωB97M-V, plus the named method's less ωB97M-V's on C3H10ClSi2, which is cut from each structure around the reacting atoms, with H on its 9 cut bonds. A gas is its own cluster. Those runs are our DFT code's, all-electron and scalar-relativistic, with the functionals in x2c-TZVPPall with added diffuse functions, and with no counterpoise correction. CCSD(T) is on restricted Hartree–Fock orbitals, with a frozen core and frozen natural orbitals, in x2c-TZVPPall, and MP2 adds the step to x2c-QZVPPall with diffuse functions, without extrapolating. Whatever the cluster leaves out, such as most of a molecule's binding by dispersion, stays the hybrid's. As a test of the cut, the change from r²SCAN+rVV10 to ωB97M-V in the reaction energy differs by 0.11 eV between cluster and slab, or 5% of that value.", "zero_point_terms": "They are harmonic, from the vibrations of 10 atoms at and around the reacting bonds, with all the others held. Each is for r²SCAN+rVV10's own states, and needn't suit a method whose value is between others.", "warnings": "The optimiser's points go through the program's interface for dynamics, which can warn of a trajectory's energy whenever the search jumps to an unrelated structure. A real change of electronic state at a given structure shows against its single point, and is then listed as a doubt."}, "known_errors": ["This sort of step missed our check against measurements. Against the measured activation energy of acetylene's sticking on Si(001), with zero-point terms added and the lowest of our mechanisms, r²SCAN+rVV10 was 0.50 eV too low (311% of its size). On the same structures the error was 0.48 eV (302%) in HSE06-D3(BJ), 0.41 eV (255%) in rev-vdW-DF2, 0.01 eV (6%) in RPBE. An apparent activation energy of sticking is only a rough measure of the saddle's energy from the gas.", "In 94 random steps of this kind, a second search with two to four times the tries found a path more than 0.1 eV lower, or one with no barrier, in 6, where barriers averaged 1.0 eV. Six slower ones hadn't ended, and neither search can find a mechanism that wasn't among its routes.", "On our structures, mostly of non-metals, VASP's single points repeated 133 of r²SCAN+rVV10's barriers to 0.008 eV on average (1% of their mean size), and 159 reaction energies to 0.012 eV (1%). A finer k-mesh moved such values by under 0.01 eV on average (under 1%), and by 0.17 eV at most.", "Energies are electronic ones, extrapolated to no smearing, with no zero-point, thermal or entropy terms and no spin–orbit coupling. They hold for this slab and coverage, and the slab's size wasn't varied for this case."], "reacting_bonds": {"site_and_mechanism": "one Si atom bonds to the bare site", "bonds_to_form": ["Si120–Si5"]}, "outcome": "No barrier was found along this path. DFT followed it downhill to the reacted state. It starts 0.55 eV below the reactants apart, with the gas's nearest atom 3.5 Å from one of the surface's.", "values": [{"quantity": "barrier from the path's start to its end", "definition": "No saddle was found, in r²SCAN+rVV10. The other methods didn't test that.", "eV": {"r²SCAN+rVV10": 0.0}}, {"quantity": "reaction energy", "definition": "The energy of the path's end less that of the reactants apart. It's negative where the step releases energy. The product is the minimum in which this path ends, and may not be the lowest.", "eV": {"r²SCAN+rVV10": -2.29, "CCSD(T) on a cluster": -2.16, "HSE06-D3(BJ)": -2.52, "rev-vdW-DF2": -2.02, "RPBE": -1.46, "ωB97M-V": -2.1}, "agreement": "The slab's 4 methods with dispersion agree on the sign, and span 0.50 eV, or 22% of r²SCAN+rVV10's value. RPBE, without dispersion, has the same sign as r²SCAN+rVV10.", "zero_point_term_to_add_eV": {"r²SCAN+rVV10": 0.08}}], "states": {"about": "All of these are r²SCAN+rVV10's, unless a key names another method. An atom's number is its place in the cell, and a bonded neighbour is any atom within about 1.3 times the sum of the covalent radii, which at a saddle can be a mere contact. Energies count from the surface before the step, with any arriving gas far away. Stiff vibrations are the harmonic ones above 1300 cm⁻¹, of the atoms around the reacting bonds alone. Atoms' moments are Hirshfeld's. A slab's gap and edges are those of the whole thin slab at its k-points, surface states and underside included, so they aren't the material's own. Those points omit Γ, so they can overstate even the slab's gap, and serve only to compare states. Where a molecule has no bound empty level, its LUMO is a state of its box. The dipole is the whole cell's, and is positive where its positive end is on top.", "in_order": [{"state": "the surface before the step", "is": "a minimum", "bonded_neighbours_Å": {"Si5": "C18 1.88, C19 1.88, C15 1.88"}, "bader_charges_e": {"Si5": 2.16}, "moments_muB": {"cell": 1.0, "Si5": 0.59}, "gap_eV": {"r²SCAN+rVV10": 1.76, "HSE06-D3(BJ)": 2.19}, "band_edges_from_the_vacuum_eV": {"r²SCAN+rVV10": {"highest_filled": -5.33, "lowest_empty": -3.57}, "HSE06-D3(BJ)": {"highest_filled": -5.57, "lowest_empty": -3.38}}, "dipole_e_Å": -1.0}, {"state": "the arriving gas", "is": "a molecule of SiHCl", "stiff_vibrations_per_cm": [2000], "bonded_neighbours_Å": {"Si120": "H122 1.53, Cl121 2.08"}, "bader_charges_e": {"Si120": 1.45}, "homo_lumo_gap_eV": {"r²SCAN+rVV10": 2.43, "HSE06-D3(BJ)": 3.25}}, {"state": "the path's start", "is": "no minimum, but the point from which DFT's free relaxation began, as the potential's search placed it", "energy_eV": -0.55, "lengths_Å": {"Si120–Si5": 3.6}}, {"state": "the path's end", "is": "a minimum", "energy_eV": -2.29, "lengths_Å": {"Si120–Si5": 2.38}, "stiff_vibrations_per_cm": [2209], "bonded_neighbours_Å": {"Si5": "C18 1.89, C15 1.89, C19 1.89, Si120 2.38", "Si120": "H122 1.48, Cl121 2.06, Si5 2.38"}, "bader_charges_e": {"Si5": 2.28, "Si120": 1.3, "sum over the atoms from the gas": -0.14}, "moments_muB": {"cell": 1.0, "Si120": 0.63}, "gap_eV": {"r²SCAN+rVV10": 1.8, "HSE06-D3(BJ)": 2.24}, "dipole_e_Å": -1.09}]}, "structures": {"about": "Positions in Å of the reacting groups and the atoms that hold them, with the vacuum along +z. The slab is periodic in its plane, so two bonded atoms may be printed a cell apart. The minima and saddles are r²SCAN+rVV10's.", "the path's start": "Si5 1.76 3.08 15.30; C15 0.88 1.54 14.66; C18 3.54 3.08 14.67; C19 0.88 4.62 14.66; Si120 1.86 3.46 18.87; Cl121 2.16 1.75 20.03; H122 0.75 4.02 19.78", "the path's end": "Si5 1.78 3.08 15.28; C15 0.89 1.53 14.64; C18 3.55 3.08 14.64; C19 0.88 4.62 14.64; Si120 1.85 3.36 17.65; Cl121 2.24 1.72 18.84; H122 0.66 4.02 18.24"}, "run_times": ["relaxations with the learned potential PET-MAD and D3(BJ) (119 atoms): 28 s on 8 vCPUs (Intel Xeon).", "search for the step's paths with the learned potential PET-MAD and D3(BJ) (122 atoms): 950 s on 16 vCPUs (AMD EPYC).", "r²SCAN+rVV10 relaxation in our DFT code, with the learned potential PET-MAD choosing the steps (119 atoms): 153 s on 16 vCPUs (AMD EPYC).", "r²SCAN+rVV10 single point in our DFT code, with a search for lower electronic states, 3 runs (119 to 122 atoms): 97 to 151 s each on 16 vCPUs (AMD EPYC).", "r²SCAN+rVV10 relaxation of a molecule in our DFT code, with the learned potential PET-MAD choosing the steps (3 atoms): 22 s on 8 vCPUs (Intel Xeon).", "r²SCAN+rVV10 single point of a molecule in our DFT code, with a search for lower electronic states (3 atoms): 26 s on 8 vCPUs (AMD EPYC).", "r²SCAN+rVV10 search for saddles and their ends in our DFT code, with the learned potential PET-MAD choosing the steps (122 atoms): 273 s on 16 vCPUs (AMD EPYC).", "rev-vdW-DF2 single point of a molecule in our DFT code, with a search for lower electronic states (3 atoms): 26 s on 8 vCPUs (AMD EPYC).", "RPBE single point of a molecule in our DFT code, with a search for lower electronic states (3 atoms): 14 s on 8 vCPUs (AMD EPYC).", "HSE06-D3(BJ) single point of a molecule in our DFT code, with a search for lower electronic states (3 atoms): 21 s on 8 vCPUs (AMD EPYC).", "ωB97M-V single point of a molecule in our DFT code, with a search for lower electronic states (3 atoms): 48 s on 8 vCPUs (AMD EPYC).", "rev-vdW-DF2 single point in our DFT code, with a search for lower electronic states, 2 runs (119 to 122 atoms): 53 to 72 s each on 16 vCPUs (AMD EPYC).", "RPBE single point in our DFT code, with a search for lower electronic states, 2 runs (119 to 122 atoms): 51 to 77 s each on 16 vCPUs (AMD EPYC).", "HSE06-D3(BJ) single point in our DFT code, with a search for lower electronic states, 2 runs (119 to 122 atoms): 15 s each on one H200.", "ωB97M-V single point in our DFT code, with a search for lower electronic states, 2 runs (119 to 122 atoms): 39 s each on one H200.", "r²SCAN+rVV10 force constants by finite differences in our DFT code, 2 runs (119 to 122 atoms): 834 to 1,371 s each on 16 vCPUs (AMD EPYC, Intel Xeon).", "r²SCAN+rVV10 force constants by finite differences in our DFT code (3 atoms): 46 s on 8 vCPUs (AMD EPYC).", "single points of a molecule or a capped cluster in HSE06-D3(BJ), ωB97M-V, r²SCAN+rVV10, in a triple-zeta basis, in our DFT code, 3 runs (3 to 16 atoms): 5 to 16 s each on 8 vCPUs (AMD EPYC, Intel Xeon).", "CCSD(T) of a molecule or a capped cluster in a triple-zeta basis, with MP2 in a quadruple-zeta one, in our DFT code, 2 runs (3 to 13 atoms): 7 to 142 s each on 8 vCPUs (AMD EPYC, Intel Xeon).", "CCSD(T) of a molecule or a capped cluster in a triple-zeta basis, with MP2 in a quadruple-zeta one, in our DFT code (16 atoms): 73 s on 16 vCPUs (AMD EPYC)."]}